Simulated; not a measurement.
{"formula": "LuScO3", "space_group": "P6_3cm", "property": "second-order optical susceptibility", "method": {"name": "r²SCAN perturbation theory to third order, for the electrons at low frequency with the ions held", "program": "The DFT code, with our own scripts for the figures over directions", "known_error": "In our tests on 17 crystals with gaps over 1.5 eV in r²SCAN, a main entry was typically 15% from the one measured with infrared light and at worst 3 times it, in NaNO₂, and small entries were far rougher."}, "notes": ["The response has local fields but no excitons, and keeps r²SCAN's own gap, which is about 3.4 eV on its k-mesh, though a mesh can miss the band edges.", "d is half of χ⁽²⁾, in Voigt's notation with x along a and z along c. Symmetry, and Kleinman's at low frequency, gives the entries that aren't listed, and all change sign in the inverted crystal.", "A powder's d is Kurtz and Perry's root mean square over orientations, which ignores phase matching. The largest d is a size, without its sign.", "The remaining notes are on the crystal's structure and ground state.", "The gap in r²SCAN is typically 20 to 30% too narrow, by our tests."], "structure": {"cell": {"a": 6.082, "c": 12.086}, "sites": [["Lu", "2a", 0, 0, 0], ["Lu", "4b", "1/3", "2/3", 0.0393], ["Sc", "6c", 0.3336, 0, 0.2729], ["O", "2a", 0, 0, 0.3013], ["O", "4b", "1/3", "2/3", 0.2504], ["O", "6c", 0.3055, 0, 0.1037], ["O", "6c", 0.3623, 0, 0.4405]], "relaxed_in": "r²SCAN", "starting_structure": "a calculated one from the Materials Project"}, "values": {"powder_d_pm_per_V": 0.54, "largest_d_with_pump_and_harmonic_polarised_alike_pm_per_V": 1.1, "light_polarised_for_that_d": "along c", "d_pm_per_V": {"d33": 1.1, "d31": -0.46}, "refractive_indices_for_light_polarised": {"across c": 1.992, "along c": 2.052}, "miller_ratio_pm_per_V": 0.019}, "ground_state": {"method": "r²SCAN", "program": "dft", "energy_above_hull_meV_per_atom": 45, "magnetic_order": "none"}, "notes_on_the_results": {"notes": ["Miller's ratio is the powder's d over the cube of the mean linear susceptibility. The run bounds its own numerical error at 0.01 pm/V in an entry of d."]}, "run_times": {"this_property": ["r²SCAN DFPT Raman tensors and χ⁽²⁾ with their ground state (30 atoms, 18 k-points, 32-point k-mesh for the density and further k-points of its own for the field's response): 69 s on 16 vCPUs (AMD EPYC)."]}}